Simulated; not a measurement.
{"formula": "CrRh", "space_group": "C2/m", "property": "Bader charges", "method": {"name": "r²SCAN, with Bader's analysis of the density", "program": "our DFT code", "known_error": "In our tests on over 100 crystals, our DFT code's and VASP's mean charges of an element differed by 0.01 e in the median, and by about 0.3 e at most, in perchlorates, where our DFT code's match a calculation with all the electrons."}, "notes": ["A Bader charge is not an oxidation state: in a salt it's usually smaller, and in an alloy it also counts how the atoms share the space.", "Our own script averages the atoms' charges, and gives any maximum of the density on a bond between two like atoms of a non-metal or metalloid to those atoms.", "Electrons between the atoms, as in an electride, count as an atom's unless the density has a maximum there.", "The remaining notes are on the crystal's structure and ground state.", "r²SCAN puts the magnetic metals Cr, Fe and Co too low in energy beside many of their compounds, so one that has been made can seem unstable, most of all where that element is among its competing phases.", "r²SCAN can give a metal moments that are too large, or that the real one lacks, and can choose the wrong order.", "r²SCAN's large moments on Cr made several metals' volumes over 5% too large in our tests."], "caution": "The crystal's structure or ground state is in some doubt; see the notes after the results.", "values": {"mean_charges_e": {"Cr": 0.7, "Rh": -0.7}, "mean_basin_volumes_Å3": {"Cr": 10.9, "Rh": 16.3}}, "structure": {"cell": {"a": 9.741, "b": 2.713, "c": 4.635, "beta": 117.26}, "sites": [["Cr", "4i", 0.1226, 0, 0.2861], ["Rh", "4i", 0.3728, 0, 0.21]], "relaxed_in": "r²SCAN", "starting_structure": "a calculated one from the Alexandria database"}, "ground_state": {"method": "r²SCAN", "program": "our DFT code", "energy_above_hull_meV_per_atom": 38, "magnetic_order": "antiferromagnetic"}, "notes_on_the_results": {"notes": ["The remaining notes are on the crystal's structure and ground state.", "The crystal lies 38 meV per atom above another structure of this formula, one built by analogy with a form of MoRh, in space group Pmma.", "In its magnetic order, a distortion strains the crystal by up to 0.6% and shifts atoms by up to 0.06 Å, which is averaged out in the structure that is given."]}, "run_times": {"this_property": ["Our DFT code, r²SCAN single point with Bader charges (8 atoms, 810 k-points, spin-polarised): 57 s on 16 vCPUs (Intel Xeon)."]}}